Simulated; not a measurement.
{"formula": "Sc2Fe2GeSiB", "space_group": "Cm", "property": "magnetocrystalline anisotropy and orbital moments", "method": {"name": "r²SCAN with spin–orbit coupling, in the projected form, by second variation, summed by tetrahedra, without the spins' canting", "program": "dft", "known_error": "On 20 ferromagnetic metals in our tests, given their measured structures and orders, it had the measured easy direction for 16 and the anisotropy constant within a factor of two for 10, but another order can reverse its sign. r²SCAN has no unique form for spins that can tilt. On 60 random magnets with small cells, in the DFT code but with smearing, older PAW data and coarser k-meshes, the spin–orbit part in its multicollinear form, which we trust less, differed from the projected form's by a median of 21%, and had the other sign for 6."}, "notes": ["The anisotropy is for 0 K, and includes the dipolar energy. We haven't tested the orbital moments against measurements.", "The remaining notes are on the crystal's structure and ground state.", "r²SCAN puts the magnetic metals Cr, Fe and Co too low in energy beside many of their compounds, so one that has been made can seem unstable, most of all where that element is among its competing phases.", "r²SCAN can give a metal moments that are too large, or that the real one lacks, and can choose the wrong order."], "structure": {"cell": {"a": 10.336, "b": 3.922, "c": 6.462, "beta": 129.16}, "sites": [["Sc", "2a", 0, 0, 0], ["Sc", "2a", 0.1175, 0, 0.5828], ["Fe", "2a", 0.3429, 0, 0.1766], ["Fe", "2a", 0.7661, 0, 0.3911], ["Ge", "2a", 0.4058, 0, 0.5948], ["Si", "2a", 0.7188, 0, 0.9986], ["B", "2a", 0.5553, 0, 0.2861]], "relaxed_in": "r²SCAN", "starting_structure": "a calculated one from the Open Quantum Materials Database"}, "values": {"anisotropy_constant_MJ_per_m3": 0.087, "anisotropy_energy_meV_per_magnetic_atom": 0.028, "easy_axis": "[0.84 0 1]", "hard_axis": "b", "direction_is_clear_of_the_k_point_error": false, "orbital_moments_μB": {"spins along [0.84 0 1]": {"Fe1": 0.035, "Fe2": 0.037}, "spins along [−0.13 0 1]": {"Fe1": 0.027, "Fe2": 0.035}}}, "ground_state": {"method": "r²SCAN", "program": "dft", "energy_above_hull_meV_per_atom": 166, "magnetic_order": "ferrimagnetic"}, "notes_on_the_results": {"notes": ["In the calculated order, spins are opposed in all of the Fe1–Fe2 pairs at 2.79 Å and in all at 3.66 Å. An element's sites are numbered as they come in the structure. The real crystal's pattern can be another.", "Spin–orbit coupling is added to the collinear state by second variation. In r²SCAN the spin moments within atomic spheres are Fe1 −1.05, Fe2 1.14 μB.", "The easiest direction comes out as [0.84 0 1]. Spins along [−0.13 0 1] cost 0.0277 meV per magnetic atom more, and along b, the hardest, 0.0922. The barrier between the first two is K = 0.087 MJ/m³, to within about 0.056 from the k-points and how they are summed. K is too near its error, so which direction is easier isn't settled.", "In meV per magnetic atom, the energy along [−0.13 0 1] less that along [0.84 0 1] is made of +0.0244 from spin–orbit coupling in second variation with smearing, −0.0005 from removing the smearing and +0.0038 from the dipolar fields between the atoms (without a sample's shape). Half the change in each element's spin–orbit energy is Sc +0.0038, Fe +0.0118, Ge +0.0071, Si +0.0013, B +0.0000. That splits what two elements cause together equally between them, and would add up to the first part if second order were exact.", "Orbital moments are means over a site's atoms, projected on orthogonalised (Löwdin) atomic orbitals, in second variation, and positive where parallel to the atom's spin.", "The dipolar part is summed over the spin density of the run without spin–orbit coupling. It leaves out each atom's field on itself, taking an atom to be all the points that lie nearest to it. With touching spheres as the atoms, it would be +0.0025 meV per magnetic atom, in place of +0.0038.", "In its projected form, r²SCAN sees the spin density only along the direction that is being tested, so a tilt of the spins away from that direction has no exchange field. Symmetry lets the spins cant when they lie along some of these directions. The projected form leaves out the energy of that canting, which can exceed the whole anisotropy, and reverse its sign.", "The finest k-mesh has 2,880 points. The directions' energies are summed on it by tetrahedra, which have no smearing but converge more slowly with the k-mesh. The density, the spin and orbital moments and the elements' shares have a Gaussian smearing of 0.1 eV. The PAW data and the cutoff, of 561 eV, are the defaults of the DFT code."]}, "run_times": {"this_property": ["r²SCAN single point (7 atoms, 360 k-points, spin-polarised): 37 s on 4 vCPUs (Intel Xeon).", "NumPy and SciPy, dipolar sum over the spin density: 3 s on 4 vCPUs (Intel Xeon).", "r²SCAN single point with force-theorem magnetic anisotropy, continued from the converged state (7 atoms, 360 k-points, 2,880-point k-mesh for the non-self-consistent bands, spin-polarised): 5.4 min on 4 vCPUs (Intel Xeon).", "Together these used 24 vCPU-minutes."]}}